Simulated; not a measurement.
{"formula": "Ba7PtAu3", "space_group": "Cm", "property": "orbital make-up of the electronic states", "method": {"name": "r²SCAN, with Löwdin's projections of the states", "program": "our DFT code", "known_error": "In our tests on 61 crystals, our DFT code and VASP agreed within 0.05 eV on a centre and 1 point on a share nine times in ten, but another choice of orbitals often changes a share by 10 to 60% of itself, and typically moves a centre by 0.1 eV, or by 0.3 for an early metal's d and 0.7 for a metal's p."}, "notes": ["Our DFT code projects the states on free atoms' orbitals, made orthogonal by Löwdin's method, and our own script averages over energy, so counts and shares are approximate.", "A shell's centre is the mean energy of the middle 80% of its filled states, over all its element's atoms, and its marks are the means around their 10% and 90% points. Its count includes its share of the bonds, so a formally empty shell has one too.", "Energies are from the Fermi level, and states are counted down to −12 eV, or −17 for Ba 5p. A shell may have gaps between its marks, so its centre is a mean and needn't be a level. Weight in a distant band can pull a mark far out, and the centre too.", "Densities of states are of both spins, and are converged to about 5%, except beside narrow peaks and in dips. Those at the Fermi level are averaged over about 0.1 eV, so beside a steep edge they take in its tail.", "The rest of the states lies in shells that aren't named, such as most elements' outer s, or in no orbital, as between the atoms. Most metals' empty p shells aren't projected on, so their neighbours' counts and shares take in part of that weight.", "The empty d shell of Ba is projected on for the shares, and not for the counts.", "The d shell of Ba is wide enough to take in part of the neighbours' states, so its weight at the Fermi level can be too high.", "These states are calculated without spin–orbit coupling, which would split Au 5d, Ba 5p and Pt 5d."], "values": {"filled_shells": {"Ba 5p": {"electrons_per_atom": 6.0, "centre_eV": -14.49, "lower_mark_eV": -14.8, "upper_mark_eV": -14.1}, "Pt 5d": {"electrons_per_atom": 9.5, "centre_eV": -3.07, "lower_mark_eV": -3.2, "upper_mark_eV": -2.9}, "Au 5d": {"electrons_per_atom": 9.9, "centre_eV": -4.61, "lower_mark_eV": -4.8, "upper_mark_eV": -4.3}}, "states_at_the_fermi_level_per_eV_per_atom": 0.74, "mean_states_per_eV_per_atom_in_ranges_from_the_fermi_level": {"−1.5 to 0 eV": 0.54, "−0.3 to 0 eV": 0.65, "0 to 0.3 eV": 0.91, "0 to 1.5 eV": 1.23}, "shares_at_the_fermi_level_percent": {"Ba 5d": 72, "Au 5d": 1, "Pt 5d": 1, "the rest": 25}, "states_at_the_fermi_level_per_eV_per_atom_of_its_element": {"Ba 5d": 0.84, "Pt 5d": 0.081, "Au 5d": 0.033}}, "structure": {"cell": {"a": 9.963, "b": 12.283, "c": 8.081, "beta": 114.29}, "sites": [["Ba", "2a", 0, 0, 0], ["Ba", "2a", 0.1792, 0, 0.6164], ["Ba", "2a", 0.5094, 0, 0.1476], ["Ba", "4b", 0.0984, 0.3379, 0.6715], ["Ba", "4b", 0.2693, 0.2543, 0.2305], ["Pt", "2a", 0.3352, 0, 0.3703], ["Au", "2a", 0.8173, 0, 0.5268], ["Au", "4b", 0.4163, 0.2271, 0.9279]], "relaxed_in": "r²SCAN", "starting_structure": "a calculated one from the Alexandria database"}, "ground_state": {"method": "r²SCAN", "program": "our DFT code", "energy_above_hull_meV_per_atom": 66, "magnetic_order": "none"}, "notes_on_the_results": {"notes": ["Within 1.5 eV of the Fermi level the density of states, per eV and atom and averaged over about 0.1 eV, is highest (1.49) at +1.45 eV. Unaveraged, it is under 0.002, as in a gap or a very light band, from about −2.92 to −1.27 eV."]}, "run_times": {"this_property": ["Our DFT code, r²SCAN single point with density of states, 2 runs (11 atoms, 5×5×5 k-mesh, 9×9×9 k-mesh for the density of states): 2.0 to 2.1 min each on 16 vCPUs (AMD EPYC).", "Of these, the runs added for the analysis of the shells (methods run: r²SCAN) used 33 vCPU-minutes.", "Of these, the runs added for the analysis of the Fermi level (methods run: r²SCAN) used 32 vCPU-minutes.", "A calculation may also rest on runs that weren't added for it."]}}